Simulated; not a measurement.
{"formula": "Sc2RhB6", "space_group": "Pbam", "property": "vacancy", "of": {"defect": "Rh vacancy", "charge": 0}, "method": {"name": "r²SCAN supercell, relaxed in a fixed cell", "program": "dft", "known_error": "In 25 pure metals the vacancy's energy was 0.3 eV from the measured one on average and up to 1.1 eV off; no alloy or metallic compound was checked, and of magnetic compounds only two oxides, whose O vacancies were 0.3 and 0.9 eV too high."}, "notes": ["It is in a supercell of 108 atoms that repeats every 9.5 Å.", "In the compound the chemical potential of Rh is at most its element's, and wherever it is lower, the vacancy costs less by as much."], "values": {"formation_energy_with_its_atom_put_in_its_element_eV": 2.63, "the_same_with_no_atom_moved_eV": 2.93, "element_as": "fcc Rh (space group Fm-3m)", "change_of_net_moment_muB": 0.0}, "structure": {"cell": {"a": 8.9, "b": 11.182, "c": 3.452}, "sites": [["Sc", "4g", 0.0558, 0.1261, 0], ["Sc", "4g", 0.1814, 0.4144, 0], ["Rh", "4g", 0.1406, 0.6803, 0], ["B", "4h", 0.0201, 0.287, 0.5], ["B", "4h", 0.0541, 0.5637, 0.5], ["B", "4h", 0.1034, 0.972, 0.5], ["B", "4h", 0.1314, 0.8187, 0.5], ["B", "4h", 0.204, 0.2377, 0.5], ["B", "4h", 0.2478, 0.0782, 0.5]], "relaxed_in": "r²SCAN", "starting_structure": "a calculated one from the Materials Project"}, "ground_state": {"method": "r²SCAN", "program": "dft", "energy_above_hull_meV_per_atom": 0, "magnetic_order": "none"}, "notes_on_the_results": {"notes": ["Relaxing moves the nearest atoms: 10 B by 0.02 Å inwards on average.", "A learned potential (PET-OMat) gave DFT its first guess, and found no other low minimum by pushing the atoms around this vacancy."]}, "run_times": {"this_property": ["The learned potential PET-OMat, relaxations of a supercell with a vacancy (107 atoms, 1 defect position): 47 s on 16 vCPUs (Intel Xeon).", "r²SCAN relaxation in a fixed cell, 2 runs (16 k-points): 84 s (107 atoms, 5 steps) and 2.0 min (108 atoms, 4 steps) on 16 vCPUs.", "r²SCAN single point, 5 runs: from 42 s (36 atoms, 432 k-points) to 9.2 min (107 atoms, 144 k-points) on 16 vCPUs, summing to 13 min.", "r²SCAN single point (36 atoms, 48 k-points): 26 s on 4 vCPUs (Intel Xeon).", "Together these used 4.7 vCPU-hours.", "Its runs, timed or not, include those on the perfect crystal, but not any shared ones behind its element's energy."]}}